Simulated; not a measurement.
{"formula": "BiTa7O19", "space_group": "P-6c2", "property": "core-level binding energy in X-ray photoemission", "of": {"line": "Ta 4f7/2"}, "method": {"name": "HSE06 without the valence electrons' spin–orbit coupling, with a core electron taken out of one atom in a supercell of 162 atoms, and the valence electrons relaxed (ΔSCF)", "program": "dft", "known_error": "In our tests without moments, this calculation in HSE06 put 15 measured lines of elements past Ti too low by 0.4 to 2.8 eV, so only differences between one element's crystals should be set against measurements."}, "notes": ["The hole leaves the supercell charged. The DFT code adds 0.24 eV for its periodic images, with the electrons' permittivity of 5.4 to 5.6 that it gives in r²SCAN.", "Counted from the valence band's top, an energy tells as much of that top as of the atom's charge, and a spectrum that is counted from the Fermi level would lie higher.", "By the DFT code's own estimate, its PAW data for the atom with the hole could move these energies by up to 0.25 eV.", "The sites of Ta are numbered as the structure lists them, and a value without a site is the mean over its atoms.", "The energies are the calculation's own, with no measured line to set their scale. In the supercell, the DFT code's search for a lower state of the electrons was off. Satellites, vibrations and surfaces are left out.", "The remaining notes are on the crystal's structure and ground state.", "With spin–orbit coupling a gap in r²SCAN is usually too narrow, so it needn't be nearer the real one than the gap without."], "caution": "The crystal's structure or ground state is in some doubt; see the notes after the results.", "values": {"binding_energy_from_the_valence_band_top_eV": 23.01, "binding_energy_from_the_valence_band_top_by_site_eV": {"Ta1": 22.98, "Ta2": 23.01}, "counted_from": "the valence band's top"}, "structure": {"cell": {"a": 6.226, "c": 20.055}, "sites": [["Bi", "2a", 0, 0, 0], ["Ta", "2c", "1/3", "2/3", 0], ["Ta", "12l", 0.0266, 0.3341, 0.1564], ["O", "4g", 0, 0, 0.134], ["O", "4h", "1/3", "2/3", 0.1669], ["O", "6k", 0.0437, 0.2922, 0.25], ["O", "12l", 0.0991, 0.3832, 0.0571], ["O", "12l", 0.4209, 0.0875, 0.6537]], "relaxed_in": "r²SCAN", "starting_structure": "a measured one from the Crystallography Open Database"}, "ground_state": {"method": "r²SCAN", "program": "dft", "energy_above_hull_meV_per_atom": 0, "magnetic_order": "none"}, "notes_on_the_results": {"notes": ["The same calculation in plain r²SCAN gives a mean of 23.94 eV. Part of that difference is the core's own, and alike in all of the element's crystals.", "The remaining notes are on the crystal's structure and ground state.", "The ground state's band edges weren't searched for again with spin–orbit coupling, so its gap with that may be too wide.", "Without spin–orbit coupling, a wide gap in r²SCAN of an oxide of Bi is typically within about 10% of the measured edge of absorption."]}, "run_times": {"this_property": ["HSE06 single point (54 atoms, 12 k-points): 68 s on 16 vCPUs (AMD EPYC).", "r²SCAN DFPT permittivity and Born charges with their ground state (54 atoms, 32 k-points, further k-points of its own for the field's response): 48 s on 16 vCPUs (AMD EPYC).", "pydefect, image-charge correction: 2 s on 4 vCPUs (AMD EPYC).", "HSE06 ΔSCF core-level binding energy from a ground state and a spin-polarised core-hole run, 2 runs (162 atoms, 4 k-points): 49 min to 3.6 h each on 32 vCPUs (Intel Xeon).", "r²SCAN single point (54 atoms, 12 k-points): 23 s on 4 vCPUs (AMD EPYC).", "r²SCAN ΔSCF core-level binding energy from a ground state and a spin-polarised core-hole run, 2 runs (162 atoms, 4 k-points): 2.8 to 5.5 min each on 16 vCPUs (AMD EPYC).", "Together these used 146 vCPU-hours."]}}